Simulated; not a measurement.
{"formula": "GdNb2O6", "space_group": "P-1", "property": "band gap", "method": {"name": "HSE06, without phonons or spin–orbit coupling", "program": "dft", "known_error": "In our one test on a magnet of a 4d or 5d metal HSE06's gap was about 2 eV wider than the measured one, and in 44 magnetic insulators of 3d metals it missed by 0.7 eV on average."}, "notes": ["The least direct gap is taken within one spin.", "HSE06's band edges were sought on its k-mesh, at points where the ground state's bands lie at or near their edges, and where its own levels pointed to a narrower gap. So a place that symmetry doesn't fix is usually taken from those bands, and is only rough.", "HSE06 with spin–orbit coupling isn't set up here for magnets.", "Coordinates of k are in the reciprocal axes of the conventional cell.", "The remaining notes are on the crystal's structure and ground state.", "r²SCAN can choose the wrong magnetic order, or give one to a crystal that really has none."], "caution": "Some of these results are doubtful; see the notes after them.", "structure": {"cell": {"a": 5.432, "b": 6.836, "c": 7.71, "alpha": 73.98, "beta": 69.74, "gamma": 69.92}, "sites": [["Gd", "2i", 0.0159, 0.0195, 0.2308], ["Nb", "2i", 0.2538, 0.3673, 0.3477], ["Nb", "2i", 0.2772, 0.3827, 0.8366], ["O", "2i", 0.1387, 0.3869, 0.1217], ["O", "2i", 0.1654, 0.4341, 0.598], ["O", "2i", 0.1891, 0.1127, 0.9099], ["O", "2i", 0.1973, 0.1017, 0.4413], ["O", "2i", 0.3415, 0.6903, 0.2312], ["O", "2i", 0.3658, 0.6944, 0.7435]], "relaxed_in": "r²SCAN", "starting_structure": "a calculated one from the Alexandria database"}, "values": {"band_gap_eV": 1.28, "gap_type": "indirect, but nearly direct", "valence_top_at": "zone-boundary point k = (0.5, 0.5, 0.5)", "conduction_bottom_at": "near k = (0.31, 0.12, 0.56)", "least_direct_gap_eV": 1.31, "least_direct_gap_at": "near k = (0.41, 0.22, 0.56)", "band_gap_with_spin_orbit_eV": null}, "ground_state": {"method": "r²SCAN", "program": "dft", "energy_above_hull_meV_per_atom": 87, "band_gap_eV": 0.37, "magnetic_order": "ferromagnetic", "kind_of_order_is_decided_in_this_method": false}, "notes_on_the_results": {"notes": ["Both edges belong to the majority spin.", "HSE06 can hold up moments and open a false gap in a compound of a 4d or 5d metal that is really a metal, as many ruthenates and molybdates are.", "The remaining notes are on the crystal's structure and ground state.", "The crystal's relaxation began in space group C2/m with 9 atoms in the primitive cell, and didn't keep that symmetry.", "The magnetic order is undecided, since an order that lay near or below parallel spins in rougher runs has no final run on this structure."]}, "run_times": {"this_property": ["HSE06 single point with band energies (18 atoms, 36 k-points, bands at 9 k-points, spin-polarised): 1.9 min on 16 vCPUs (Intel Xeon).", "PBEsol+U single point (18 atoms, 12 k-points, spin-polarised): 23 s on 4 vCPUs (Intel Xeon).", "PBEsol+U single point (18 atoms, 12 k-points, spin-polarised): 4 s on 16 vCPUs (Intel Xeon).", "PBEsol+U search for the lowest filling of the orbitals (18 atoms, 12 k-points, spin-polarised, light settings): 2.2 min on 4 vCPUs (Intel Xeon).", "HSE06 single point with band energies (18 atoms, 36 k-points, bands at 9 k-points, spin-polarised): 6.8 min on 16 vCPUs (Intel Xeon).", "Together these used 2.5 vCPU-hours."]}}